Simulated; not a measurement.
{"formula": "NaMn3I8", "space_group": "R-3m", "property": "Bader charges", "method": {"name": "r²SCAN+U+rVV10 (U = 1.7 eV on Mn), with Bader's analysis of the density", "program": "our DFT code", "known_error": "In our tests on over 100 crystals, our DFT code's and VASP's mean charges of an element differed by 0.01 e in the median, and by about 0.3 e at most, in perchlorates, where our DFT code's match a calculation with all the electrons."}, "notes": ["A Bader charge is not an oxidation state: in a salt it's usually smaller, and in an alloy it also counts how the atoms share the space.", "Our own script averages the atoms' charges, and gives any maximum of the density on a bond between two like atoms of a non-metal or metalloid to those atoms.", "Electrons between the atoms, as in an electride, count as an atom's unless the density has a maximum there.", "The values leave out spin–orbit coupling.", "The remaining notes are on the crystal's structure and ground state.", "r²SCAN+U+rVV10 can choose the wrong magnetic order, or give one to a crystal that really has none."], "caution": "The crystal's structure or ground state is in some doubt; see the notes after the results.", "structure": {"cell": {"a": 8.361, "c": 20.206}, "sites": [["Na", "3a", 0, 0, 0], ["Mn", "9e", 0.5, 0, 0], ["I", "6c", 0, 0, 0.2489], ["I", "18h", 0.1579, 0.8421, 0.5844]], "relaxed_in": "r²SCAN+U+rVV10 (U = 1.7 eV on Mn)", "starting_structure": "a calculated one from the Alexandria database"}, "values": {"mean_charges_e": {"Na": 0.84, "Mn": 1.22, "I": -0.56}, "mean_basin_volumes_Å3": {"Na": 8.9, "Mn": 13.5, "I": 44.7}}, "ground_state": {"method": "r²SCAN+U+rVV10", "program": "our DFT code", "energy_above_hull_meV_per_atom": 54, "magnetic_order": "ferromagnetic"}, "notes_on_the_results": {"notes": ["The remaining notes are on the crystal's structure and ground state.", "The ground state's Fermi level lies about 0.1 eV below a gap of about 2.7 eV, with 1 hole between them for every 12 atoms.", "The crystal comes out as a metal with its U, which suits insulators: a U favours moments, and an order of charges or orbitals that would open a gap can be missed."]}, "run_times": {"this_property": ["Our DFT code, r²SCAN+U+rVV10 single point with Bader charges (12 atoms, 400 k-points, spin-polarised): 97 s on 16 vCPUs (Intel Xeon)."]}}